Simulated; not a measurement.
{"formula": "NbPS", "space_group": "Immm", "property": "Bader charges", "method": {"name": "r²SCAN, with Bader's analysis of the density", "program": "our DFT code", "known_error": "In our tests on over 100 crystals, our DFT code's and VASP's mean charges of an element differed by 0.01 e in the median, and by about 0.3 e at most, in perchlorates, where our DFT code's match a calculation with all the electrons."}, "notes": ["A Bader charge is not an oxidation state: in a salt it's usually smaller, and in an alloy it also counts how the atoms share the space.", "Our own script averages the atoms' charges, and gives any maximum of the density on a bond between two like atoms of a non-metal or metalloid to those atoms.", "Electrons between the atoms, as in an electride, count as an atom's unless the density has a maximum there."], "values": {"mean_charges_e": {"Nb": 1.64, "P": -0.7, "S": -0.94}, "mean_basin_volumes_Å3": {"Nb": 12.2, "P": 17.5, "S": 19.3}}, "structure": {"cell": {"a": 3.494, "b": 4.716, "c": 11.91}, "sites": [["Nb", "4i", 0, 0, 0.3774], ["P", "4g", 0, 0.2377, 0], ["S", "4j", 0.5, 0, 0.2136]], "relaxed_in": "r²SCAN", "starting_structure": "a measured one from the Crystallography Open Database"}, "ground_state": {"method": "r²SCAN", "program": "our DFT code", "energy_above_hull_meV_per_atom": 42, "magnetic_order": "none"}, "run_times": {"this_property": ["Our DFT code, r²SCAN single point with Bader charges (6 atoms, 1,125 k-points): 19 s on 4 vCPUs (Intel Xeon)."]}}